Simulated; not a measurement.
{"formula": "Ba3Ga2SnGe", "space_group": "Imm2", "property": "optical response and colour of a metal", "method": {"name": "r²SCAN", "program": "dft", "known_error": "In our tests on 21 metals, its reflectance near 633 nm missed the measured one by 4 percentage points in the median, but by 19 to 28 in copper, TiN and AuAl₂, and in an earlier test by 38 in VN."}, "notes": ["The spectrum is that of independent particles, without local fields or spin–orbit coupling. The free electrons' damping isn't calculated, but taken as 0.1 eV. The transitions between bands are smeared by 0.1 eV, and their lifetimes, which would smooth peaks and dips, are left out.", "A reflectance is a flat surface's at normal incidence, and the colour is that of its mirror reflection in daylight. They and ε are means over polarisations. The film is free-standing and has that mean ε, and the sunlight is AM1.5G. The sphere is far smaller than the wavelength, and a value for a range is a mean over photon energy.", "The lowest plasmon is taken as the first energy at which ε₁ rises through zero with an ε₂ under 2, or under 5 if that zero is sharp. The strongest peak of energy loss can lie far higher. Over 8 eV ε₁ often grazes zero, so the plasmon can be many eV wide, and another zero could have counted. Its energy hasn't been tested against measurement."], "values": {"unscreened_plasma_energy_of_free_electrons_eV": 2.09, "least_unscreened_plasma_energy_over_polarisations_eV": 0.75, "polarisation_of_plasmon_and_onset": "along a", "lowest_plasmon_eV": 10.38, "interband_onset_eV": 0.3, "reflectance_percent": {"450 nm": 45, "550 nm": 45, "633 nm": 42, "650 nm": 43}, "permittivity_at_633_nm": {"ε1": 8.9, "ε2": 15}, "interband_ε2": {"0.5 eV": 4.8, "0.75 eV": 8.8, "1 eV": 13, "1.25 eV": 13, "1.5 eV": 13, "2 eV": 15, "3 eV": 12, "5 eV": 6.0}, "colour_CIELAB": {"L*": 72, "a*": -2, "b*": -1, "C*": 2}, "sunlight_absorbed_by_an_opaque_piece_percent": 58, "daylight_through_a_10_nm_film_percent": 27, "width_of_hyperbolic_range_eV": 0.2, "absorption_of_a_small_sphere_in_water_um2_per_um3": {"400 to 700 nm": 13, "700 to 1350 nm": 4.6}, "mean_interband_ε2_from_800_to_2500_nm": 11}, "structure": {"cell": {"a": 4.464, "b": 5.16, "c": 20.165}, "sites": [["Ba", "2a", 0, 0, 0], ["Ba", "2a", 0, 0, 0.3633], ["Ba", "2b", 0, 0.5, 0.6758], ["Ga", "2b", 0, 0.5, 0.1144], ["Ga", "2b", 0, 0.5, 0.236], ["Sn", "2a", 0, 0, 0.8127], ["Ge", "2a", 0, 0, 0.5446]], "relaxed_in": "r²SCAN", "starting_structure": "a calculated one from the Open Quantum Materials Database"}, "ground_state": {"method": "r²SCAN", "program": "dft", "energy_above_hull_meV_per_atom": 9, "magnetic_order": "none"}, "notes_on_the_results": {"notes": ["The free electrons' plasma energy is 2.09 eV (2.8 along a, 2.1 along b and 0.8 along c). The plasmon is given for light polarised along a, where the crystal conducts best. That polarisation's ε₁ first rises through zero at 0.59 eV, but with an ε₂ of 6.4 that is too damped to count as a plasmon. The lowest zero that is sharp, or has little loss, is the plasmon at 10.38 eV.", "Up to 8 eV, the mean ε₂ of the transitions between bands has local peaks of 14 at 1.1 eV and 17 at 2.2 eV. For light polarised along a, the ε₂ of the transitions between bands first reaches 1 at 0.30 eV. A clear window, in which it stays under 1 just above the plasmon, is looked for only where the plasmon lies under 5 eV.", "At 633 nm, by axis, ε is 12 + 21i along a, 7.7 + 7.9i along b and 7.4 + 16i along c. Depending on the polarisation, it reflects 50% along a, 33% along b and 45% along c, a contrast of 17 points.", "The absorption of a small sphere of it in water has no strong, clear peak between 0.5 and 5 eV, but rises to 94 μm² per μm³ by 5 eV. The sphere's plasmon needs ε₁ near −3.5 and a small ε₂.", "From 0.3 eV, the lowest energy that is looked at, to 0.50 eV the crystal is hyperbolic: ε₁ is negative for one polarisation and positive for another, and in both larger in size than ε₂. The loss matters least at 0.32 eV, where ε is −50 + 23i along a, −26 + 17i along b and 24 + 5.6i along c. Its upper end is set by the negative ε₁, and just beyond it ε is −7.8 + 8.4i along a."]}, "run_times": {"this_property": ["r²SCAN single point with independent-particle optics (7 atoms, 320 k-points, 78 empty bands, k·p interpolation between the k-points): 37 min on 4 vCPUs (AMD EPYC)."]}}